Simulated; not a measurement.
{"formula": "Na4TiS4", "space_group": "P-42_1c", "property": "Bader charges", "method": {"name": "r²SCAN, with Bader's analysis of the density", "program": "our DFT code", "known_error": "In our tests on over 100 crystals, our DFT code's and VASP's mean charges of an element differed by 0.01 e in the median, and by about 0.3 e at most, in perchlorates, where our DFT code's match a calculation with all the electrons."}, "notes": ["A Bader charge is not an oxidation state: in a salt it's usually smaller, and in an alloy it also counts how the atoms share the space.", "Our own script averages the atoms' charges, and gives any maximum of the density on a bond between two like atoms of a non-metal or metalloid to those atoms.", "The remaining notes are on the crystal's structure and ground state.", "The gap in r²SCAN is typically 20 to 30% too narrow, by our tests."], "caution": "The crystal's structure or ground state is in some doubt; see the notes after the results.", "structure": {"cell": {"a": 7.743, "c": 6.864}, "sites": [["Na", "8e", 0.0904, 0.3008, 0.4664], ["Ti", "2a", 0, 0, 0], ["S", "8e", 0.0855, 0.7698, 0.8173]], "relaxed_in": "r²SCAN", "starting_structure": "a calculated one from the Open Quantum Materials Database"}, "values": {"mean_charges_e": {"Na": 0.86, "Ti": 1.82, "S": -1.31}, "mean_basin_volumes_Å3": {"Na": 10.1, "Ti": 10.2, "S": 38.8}}, "ground_state": {"method": "r²SCAN", "program": "our DFT code", "energy_above_hull_meV_per_atom": 15, "magnetic_order": "none"}, "notes_on_the_results": {"notes": ["The remaining notes are on the crystal's structure and ground state.", "The crystal lies 15 meV per atom above another structure of this formula, one built by analogy with a form of Na₄TiO₄, in space group P-1."]}, "run_times": {"this_property": ["Our DFT code, r²SCAN single point with Bader charges (18 atoms, 96 k-points): 46 s on 4 vCPUs (Intel Xeon)."]}}